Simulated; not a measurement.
{"material": "amorphous As₁₇Te₈₃", "family": "infrared chalcogenide glasses", "design": {"base": "Te", "second": "As", "second_percent": 17, "third": null, "third_percent": 0, "fourth": null, "fourth_percent": 0}, "nominal_atomic_percent": {"As": 17.0, "Te": 83.0}, "method": "One cell of this glass. A learned potential (a NEP) made a melt of about 100 atoms at 1400 K. The DFT code then cooled it on r²SCAN+rVV10's own forces, from 1200 to 300 K at 14 K/ps under 0.3 GPa, at Γ, with large-core PAW datasets, a cutoff of 300 eV, a smearing of 0.15 eV, steps of 12 fs and a loose convergence of the electrons. It then relaxed the atoms and the volume at 0 K, with its usual datasets. One cell's values scatter about the glass's. The load was chosen to bring six trial glasses near their measured densities when a learned potential cooled them. So fast a quench leaves more disorder than a real glass has, and the composition may really crystallise or unmix. The DFT code calculated the cells in r²SCAN+rVV10 at Γ, without spin. A cell counts as relaxed if no force is over 0.15 eV/Å. A learned potential proposes how the ions follow a strain or a field, and directions in which it slides are pinned. That can leave one cell's modulus a fifth too high. The moduli are Voigt's averages, an upper bound. Neighbours are counted within 0.4 Å of the sum of their covalent radii but not across four-membered rings, and their means are over the atoms. The mean bond length averages each kind of bond's median. The formation energy is from the elements' crystals, in the same build and at the same cutoff but on their own k-meshes, with no correction. The electrons' responses are plain r²SCAN's. ε∞ and the Born charges are by perturbation theory, on a shifted 2×2×2 mesh. The spectrum is the DFT code's, of independent electrons on a 2×2×2 mesh, with the empty bands raised by HSE06's shift. Tauc's line is fitted where α is 100,000 to 400,000 per cm. The index is at 1550 nm, from that spectrum alone. The index leaves out the defects' absorption, below the Tauc gap or under 0.25 eV in r²SCAN. From that cut up to the foot of the range of Tauc's fit, or to 0.2 eV above the cut if that is higher, ε₂ is capped by a curve of Tauc's form, (1 − cut/E)², which is scaled to meet the spectrum there, so that ε₂ falls to zero with no step. That shape is a choice. The cut, and the share of ε₂ that the cap keeps, are the whole glass's. A nearly gapless cell's index can be a fifth from the others'. In plain r²SCAN this cell's gap is 0.68 eV at Γ, but 0.55 eV on the spectrum's mesh, so a gap at Γ overstates its band gap.", "check_against_measurements": "None of these values has been checked against measurements.", "atoms_in_the_cell": {"As": 18, "Te": 86}, "density_g_per_cm3": 5.45, "youngs_modulus_gpa": null, "mean_coordination": 2.212, "mean_bond_length_angstrom": 2.726, "formation_energy_ev_per_atom": 0.115, "static_dielectric_constant": 26.255, "refractive_index": 4.207, "tauc_gap_ev": 0.788, "bulk_modulus_gpa": null, "shear_modulus_gpa": null, "electronic_dielectric_constant": 16.039, "hse06_gap_between_levels_at_gamma_ev": 1.015, "failures": [], "structure_relaxed_by_dft": {"cubic_cell_side_angstrom": 15.543, "positions_angstrom": {"As": [[4.964, 3.812, 4.919], [2.188, 1.728, 13.485], [7.203, 6.813, 0.861], [3.399, 7.212, 5.704], [13.73, 7.07, 10.631], [12.849, 1.737, 1.078], [7.304, 0.971, 6.66], [12.816, 13.312, 12.009], [0.014, 14.739, 7.523], [13.579, 10.627, 1.446], [4.713, 11.777, 10.791], [12.524, 6.774, 8.476], [9.659, 14.654, 4.508], [0.041, 8.576, 10.031], [10.538, 4.968, 2.245], [14.441, 14.07, 15.476], [3.976, 3.045, 14.533], [13.54, 15.127, 2.048]], "Te": [[14.475, 8.575, 15.47], [8.171, 12.186, 14.234], [6.851, 0.876, 14.385], [0.37, 0.23, 3.209], [5.037, 10.476, 14.886], [7.443, 4.185, 0.979], [14.017, 9.727, 3.861], [3.859, 1.423, 5.074], [12.983, 3.804, 12.017], [5.777, 14.213, 10.629], [0.886, 12.458, 10.181], [13.452, 4.812, 14.648], [5.801, 0.106, 3.296], [9.42, 3.264, 11.952], [2.885, 14.713, 0.311], [1.739, 2.734, 7.114], [12.431, 12.601, 14.558], [9.458, 1.061, 2.637], [12.077, 2.726, 3.47], [14.183, 10.76, 10.415], [13.146, 14.644, 8.682], [3.335, 11.811, 13.116], [10.549, 15.196, 0.496], [6.676, 13.523, 5.849], [2.271, 10.008, 8.257], [8.41, 12.671, 7.961], [14.907, 1.074, 5.625], [7.294, 6.457, 4.301], [15.374, 12.591, 6.095], [0.488, 14.078, 12.403], [8.812, 7.358, 6.428], [13.952, 4.699, 4.037], [7.736, 7.517, 13.962], [3.317, 2.293, 1.414], [5.22, 6.633, 13.172], [7.019, 6.524, 10.168], [10.498, 12.473, 11.045], [4.755, 7.882, 9.124], [4.353, 4.713, 2.364], [7.406, 10.269, 8.795], [14.254, 7.991, 6.961], [6.838, 10.465, 11.521], [5.014, 7.975, 3.742], [9.957, 11.503, 3.283], [7.058, 1.93, 9.145], [12.244, 12.558, 7.086], [7.508, 10.361, 2.712], [10.003, 3.972, 15.439], [0.188, 12.142, 1.222], [0.649, 7.064, 1.898], [0.361, 5.376, 6.84], [10.549, 9.209, 15.243], [2.436, 13.327, 5.403], [5.874, 10.947, 4.958], [9.563, 7.591, 1.811], [3.854, 8.015, 15.179], [12.003, 7.97, 13.19], [8.832, 14.254, 12.366], [3.163, 5.823, 9.988], [9.892, 7.683, 11.281], [1.903, 9.362, 5.445], [2.133, 9.292, 2.415], [12.791, 6.302, 2.05], [3.046, 1.986, 10.976], [3.956, 12.131, 7.473], [1.321, 8.075, 12.344], [1.884, 5.453, 4.396], [12.259, 13.878, 4.605], [15.049, 2.96, 0.437], [7.506, 3.01, 4.984], [4.784, 14.685, 13.648], [4.099, 3.947, 8.152], [11.01, 8.858, 9.042], [8.119, 5.192, 8.025], [15.055, 4.819, 10.505], [9.909, 0.657, 6.639], [11.378, 9.622, 4.839], [3.33, 15.145, 9.591], [12.259, 0.332, 12.387], [8.184, 13.746, 0.934], [14.87, 0.892, 11.541], [1.87, 4.336, 13.611], [6.778, 3.089, 12.598], [0.759, 10.179, 14.06], [4.369, 13.532, 2.307], [9.61, 1.151, 10.109]]}}, "notes_on_the_results": {"why_null": "Values of youngs_modulus_gpa, bulk_modulus_gpa and shear_modulus_gpa that aren't known to be sound are left out."}, "run_times": ["melt and quench on a learned NEP in LAMMPS, and an anneal on PET-MAD-S 1.6, of which only 4 hot melts are used here, 6 runs (97 to 104 atoms): 600 to 1,588 s each on 4 vCPUs (AMD EPYC, Intel Xeon).", "r²SCAN+rVV10 dynamics in the DFT code, for one of a quench's four stages, 16 runs (97 to 104 atoms): 140 to 259 s each on one H100.", "r²SCAN+rVV10 relaxation, 4 runs (97 to 104 atoms): 166 to 643 s each on 8 vCPUs (AMD EPYC, Intel Xeon).", "r²SCAN optical spectrum and HSE06 levels in the DFT code, 4 runs (97 to 104 atoms): 139 to 224 s each on 16 vCPUs (AMD EPYC, Intel Xeon).", "r²SCAN+rVV10 elastic constants in the DFT code, with the ions' moves proposed by the learned potential PET-MAD-S 1.6, 4 runs (97 to 104 atoms): 277 to 792 s each on 16 vCPUs (AMD EPYC, Intel Xeon).", "r²SCAN response to a field in the DFT code, 4 runs (97 to 104 atoms): 27 to 54 s each on one H100.", "r²SCAN+rVV10 force constants in the DFT code, along moves proposed by the learned potential PET-MAD-S 1.6, 4 runs (97 to 104 atoms): 131 to 200 s each on 16 vCPUs (AMD EPYC, Intel Xeon)."]}